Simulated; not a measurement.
{"formula": "TaNbVRu", "space_group": "F-43m", "property": "magnetic ground state among collinear orders", "method": {"name": "r²SCAN", "program": "dft", "known_error": "On metals of V to Ni other than oxides and halides in our tests, it told rightly whether a magnet has a net moment or is an antiferromagnet in 82 of 96, made strong magnets' net moments 14% too large on average, and gave moments to 13 of 22 that have no magnetic order. Its competing phases and elements may have used any of our builds. Put on one zero, their energies agreed within 0.13 meV per atom in nine of ten, but about one magnetic run in fifty ended in another state."}, "notes": ["The moments are spins alone, and a site's is that within a sphere whose radius is about 0.4 of its atom's shortest bond.", "The values with spin–orbit coupling rest on a further run, with no atom moved and the spins started along c. All the others leave it out.", "Moments that are too large can reverse the polarisation's sign, as they do in iron.", "In our tests r²SCAN made most magnetic metals' net moments too large, a few by over half. A weak moment can be several times too large, and even a large one may not be real."], "caution": "Some of these results are doubtful; see the notes after them.", "structure": {"cell": {"a": 6.301}, "sites": [["Ta", "4a", 0, 0, 0], ["Nb", "4b", 0.5, 0.5, 0.5], ["V", "4c", 0.25, 0.25, 0.25], ["Ru", "4d", 0.75, 0.75, 0.75]], "relaxed_in": "r²SCAN", "starting_structure": "a calculated one from the Alexandria database"}, "values": {"magnetic_order": "ferromagnetic", "kind_of_order_is_decided_in_this_method": true, "net_moment_μB_per_formula_unit": 0.75, "magnetisation_T": 0.14, "site_moments_μB": {"Ta": -0.1, "Nb": -0.16, "V": 0.9, "Ru": 0.09}, "spin_polarisation_at_fermi_level_percent": -71, "with_spin_orbit": {"sizes_of_spin_moments_μB": {"Nb": 0.16, "V": 0.9}, "net_spin_moment_μB_per_formula_unit": 0.76}, "without_it_on_the_same_k_points": {"sizes_of_spin_moments_μB": {"Nb": 0.16, "V": 0.9}, "net_spin_moment_μB_per_formula_unit": 0.76}, "list_of_orders": [{"order": "parallel spins", "energy_meV_per_magnetic_atom": 0}, {"order": "spins opposed in 2/3 of the V–V pairs at 4.46 Å (0.5 μB on V)", "energy_meV_per_magnetic_atom": 18.9}, {"order": "spins opposed in 1/4 of the V–V pairs at 4.46 Å (0.5 μB on V)", "energy_meV_per_magnetic_atom": 21}, {"order": "no moments", "energy_meV_per_magnetic_atom": 24}]}, "ground_state": {"method": "r²SCAN", "program": "dft", "energy_above_hull_meV_per_atom": 39}, "notes_on_the_results": {"notes": ["By their coarse meshes of k-points, the list's energies can be several meV off.", "The polarisation is averaged over about 0.1 eV, and is negative since it favours the minority spin.", "This is the lowest state found from six collinear starts. The list's distances and energies, per V, are from rougher runs with fewer k-points, on the structure relaxed from parallel spins. With the two compared states relaxed and with the full k-points, the best other state lies 25 meV per V higher."]}}